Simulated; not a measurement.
{"formula": "Ce5CmN6", "space_group": "C2/m", "property": "relaxed structure and formation energy", "method": {"name": "r²SCAN", "program": "dft", "known_error": "On compounds of Pa to Cm in our tests, with or without rVV10, it missed over 50 measured formation enthalpies by 0.07 to 0.08 eV per atom and 147 volumes by 2.2% on average."}, "notes": ["DFT took every step of the relaxation. No distortion of lower symmetry was looked for, except any that an order of spins or orbitals brings, so the crystal may be unstable against one.", "The values with spin–orbit coupling rest on a further run, with no atom moved and the spins started along c. All the others leave it out. With Pa to Cm we haven't tested the coupling's effect on the formation energy against measurement, and it can differ much between functionals and between programs.", "The hull is built from a list of measured and predicted phases of these elements, in the same method. Most of those were relaxed by a learned potential and then loosely by DFT, which in a few left the potential's cell as it was.", "In our tests the cohesive energies of Th to Cm missed by up to 1 eV per atom.", "The density takes Cm's mass number as 247.", "The states at the Fermi level are averaged over about 0.1 eV.", "A label such as Ce1 counts that element's sites, in the structure's order.", "The formation energy is relative to fcc Ce, antiferromagnetic distorted double hcp Cm and N₂ molecules.", "Our list of phases has no other structure of this formula, so none was compared.", "Nearly all the compounds of Cm from which the hull is built are copies of like elements' compounds, so a missing competing phase is likelier than usual.", "r²SCAN leaves the 4f electron of trivalent Ce at the Fermi level, which can make an insulator a metal. A partly filled 4f shell has several states in r²SCAN, and a calculation can end in one that is up to 0.1 eV per atom above the lowest.", "Curium has no stable isotope, so this crystal is radioactive.", "r²SCAN can give a metal moments that are too large, or that the real one lacks, and can choose the wrong order.", "The moment on Ce is the spin alone, without the orbital moment, which opposes the spin and is usually larger."], "caution": "Some of these results are doubtful; see the notes after them.", "structure": {"cell": {"a": 6.212, "b": 10.754, "c": 6.211, "beta": 109.48}, "sites": [["Ce", "2a", 0, 0, 0], ["Ce", "4g", 0, 0.3335, 0], ["Ce", "4h", 0, 0.1667, 0.5], ["Cm", "2d", 0, 0.5, 0.5], ["N", "4i", 0.2498, 0, 0.7513], ["N", "8j", 0.2507, 0.3328, 0.7507]], "relaxed_in": "r²SCAN", "before_relaxation": {"source": "a guess, made by putting other elements into another crystal's structure, with its cell estimated from like compounds, by learned potentials and a fit to DFT's volumes", "space_group": "C2/m", "cell": {"a": 6.168, "b": 10.683, "c": 6.168, "beta": 109.45}, "sites": [["Ce", "2a", 0, 0, 0], ["Ce", "4g", 0, 0.3333, 0], ["Ce", "4h", 0, 0.1667, 0.5], ["Cm", "2d", 0, 0.5, 0.5], ["N", "4i", 0.2514, 0, 0.7489], ["N", "8j", 0.2488, 0.3342, 0.749]]}}, "values": {"formation_energy_eV_per_atom": -1.675, "energy_above_hull_meV_per_atom": 4, "cohesive_energy_eV_per_atom": 6.04, "band_gap_eV": 0.0, "states_at_fermi_level_per_eV_per_atom": 0.89, "unenhanced_sommerfeld_coefficient_mJ_per_K2_per_mol_of_atoms": 2.09, "density_g_per_cm3": 8.76, "volume_Å3_per_atom": 16.3, "magnetic_order": "ferrimagnetic", "kind_of_order_is_decided_in_this_method": false, "net_moment_μB_per_formula_unit": 3.71, "formation_energy_with_spin_orbit_eV_per_atom": -1.678, "band_gap_with_spin_orbit_eV": 0.0, "states_at_fermi_level_with_spin_orbit_per_eV_per_atom": 0.89, "dimensions_of_bonding": 3, "is_polar": false, "nearest_neighbours_Å": {"Ce–N": 2.53, "Cm–N": 2.54}, "neighbours": {"Ce1": "6 N (2 at 2.53 and 4 at 2.54 Å), 10 Ce at 3.59 Å and 2 Cm at 3.59 Å [CeN₆ octahedron]", "Ce2": "6 N (4 at 2.53 and 2 at 2.54 Å), 10 Ce (1 at 3.58 and 9 at 3.59 Å) and 2 Cm at 3.58 Å [CeN₆ octahedron]", "Ce3": "6 N (2 at 2.53 and 4 at 2.54 Å), 3 Cm (1 at 3.58 and 2 at 3.59 Å) and 9 Ce at 3.59 Å [CeN₆ octahedron]", "Cm": "6 N at 2.54 Å and 12 Ce (6 at 3.58 and 6 at 3.59 Å) [CmN₆ octahedron]", "N1": "5 Ce (3 at 2.53 and 2 at 2.54 Å) and 1 Cm at 2.54 Å", "N2": "5 Ce (2 at 2.53 and 3 at 2.54 Å) and 1 Cm at 2.54 Å"}, "lowest_mixture_of_other_formulas": [{"formula": "CeN", "space_group": "Fm-3m", "share_of_atoms": 0.792, "formation_energy_eV_per_atom": -1.7, "structure_is_from": "the Materials Project"}, {"formula": "CeCm4N5", "space_group": "R-3m", "share_of_atoms": 0.208, "formation_energy_eV_per_atom": -1.6, "structure_is_by_analogy": true}], "energy_above_that_mixture_meV_per_atom": 4}, "notes_on_the_results": {"notes": ["Through their 6 N, Ce1 and Ce2 each share edges with 10 Ce and 2 Cm, and corners with 4 Ce (Ce–N–Ce 180°) and 2 Cm. Through its 6 N, Ce3 shares edges with 9 Ce and 3 Cm, and corners with 6 Ce (Ce–N–Ce 180°). Through its 6 N, Cm shares edges with 12 Ce, and corners with 6 Ce.", "The relaxed crystal is itself among the listed phases, one built by analogy with a form of Ce₅PuN₆.", "The magnetic order is undecided, since the lowest states are too close to rank with confidence."]}, "run_times": {"relaxation_and_ground_state": ["r²SCAN single point (12 atoms, 60 k-points, spin-polarised): 81 s on 4 vCPUs (Intel Xeon).", "r²SCAN single point, 50 runs (spin-polarised): from 38 s (12 atoms, 192 k-points, light settings) to 6.4 min (24 atoms, 96 k-points, light settings) on 16 vCPUs, summing to 2.3 h.", "r²SCAN relaxation (12 atoms, 6×6×6 k-mesh, spin-polarised, 6 steps): 3.9 min on 16 vCPUs (Intel Xeon).", "r²SCAN single point with band energies (12 atoms, 8×8×8 k-mesh, bands at 306 k-points, spin-polarised): 5.7 min on 16 vCPUs (Intel Xeon).", "r²SCAN single point with density of states (12 atoms, 96 k-points, 768-point k-mesh for the density of states, spin-polarised): 1.7 min on 16 vCPUs (Intel Xeon).", "r²SCAN+SOC single point with density of states (12 atoms, 96 k-points, 768-point k-mesh for the density of states): 9.1 min on 16 vCPUs (Intel Xeon).", "Together these used 42 vCPU-hours."]}}